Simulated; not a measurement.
{"property": "capture of carriers at a defect's level", "host": "4H-SiC", "formula": "SiC", "space_group": "P6_3mc", "defect": "vanadium (V, which isn't a vacancy) on a site of Si next to an interstitial H", "symbol": "V_Si–H_i", "level": "(+2/+1)", "lies_on": "the quasi-cubic site of Si", "series": ["Capture at the levels of V_Si–H_i in 4H-SiC", "Capture at the (+2/+1) level of V_Si in 4H-SiC, alone and with a neighbouring defect", "Capture at the (+2/+1) level of H_i in 4H-SiC, alone and with a neighbouring defect"], "method": "Every value is calculated by DFT, and not measured, in our plane-wave PAW DFT code. Each is under its method's name: the screened hybrid HSE06; DD-r²SCAN, which is r²SCAN with a share of 1/ε∞ = 0.151 of unscreened exact exchange; the middle-range hybrid HISS; or plain r²SCAN, whose gap is too narrow. The cell has 160 sites, on r²SCAN's lattice, with a shifted 2×2×2 k-mesh and smooth cutoffs centred on 480 eV (HSE06 and HISS) and 510 eV (DD-r²SCAN and r²SCAN). Each charge's start came from a search of many sites, shapes and spins in r²SCAN and HSE06, on an earlier build. HSE06 relaxed those starts. To find two states that a downhill path joins, one charge's structure is then given the other charge and relaxed. Each method relaxed both states at those spins, and followed each along the line through the minima, with closed shells kept unpolarised. Lower electronic states were searched for at both minima's structures, and not at the other points. The points take a looser SCF tolerance than the default, which moved a test's energy by under 0.2 meV. Where the carrier leaves its orbital on the defect, the difference of the two curves is extended as a straight line. Levels have Kumagai and Oba's correction (Phys. Rev. B 89, 195205), and count from that method's own band edges. The ions beyond the cell are added, as a second vibration that a point charge displaces, to the relaxation energies, Huang–Rhys factors, light, barriers and cross-sections. Cross-sections follow Alkauskas, Yan and Van de Walle (Phys. Rev. B 90, 075202), on each method's anharmonic curves. All take HSE06's electron–phonon coupling with the bands within 26 meV of the edge, uncorrected for the cell's charge, and a point charge's Sommerfeld factor at HSE06's harmonic mean mass. That analysis is by our own code. There is no spin–orbit coupling, dispersion term, vibrational entropy or narrowing of the gap by vibrations.", "lab_check": {"result": "This kind missed most of the marks that were set before it was compared with measurements. Only its levels passed. The figures are HSE06's, mostly for Si, Ge and GaN, and no gate oxide or silicon nitride was checked.", "levels": "Passed in HSE06 and DD-r²SCAN, and missed in the other two. 55 of 57 were found, and missed by 0.13 eV on average (10% of the gap), and by up to 0.67. DD-r²SCAN's missed by 0.13, HISS's by 0.18 and r²SCAN's by 0.28. Differences within a host missed by 0.14 eV, which is 90% of their mean size, though those over 0.2 eV had the right sign in 93% of pairs. The only three in oxides (Ga₂O₃ and ZnO) were all about 0.4 eV too shallow (34 to 71% of their depth). HSE06's gaps of GaN and AlN are 8% too narrow, and the other hybrids' 5 to 16% too wide. Oxides' gaps may be further off.", "relaxation_energies": "Missed. 20 were too large by 0.17 eV on average (53% of the measured mean), as an offset and not a factor, and the other hybrids' were larger still. In GaN about 0.07 eV of that comes from how the measured ones are defined. Changes within a host were good to 28%, and those over 0.1 eV had the right sign in 96% of pairs. Ten phonon energies were 37% too low, largely as they leave out the ions beyond the cell.", "light": "Missed. All 16 energies were too low, by 0.45 eV on average (17%; DD-r²SCAN's missed by 12% and HISS's by 11%) and by up to 1.3 in ZnO, though changes over 0.2 eV within a host all had the right sign. Ten widths in GaN were within 11% on average, but their order was unreliable.", "cross_sections": "Missed badly. 30 of 44 got a value. The 16 that release under three times their relaxation energy were off by a median factor of 10, and by up to 10⁵. The other 14 were off by a median factor of about 6,000, and by up to 10¹⁰ or more, nearly all too low, as were all 7 at attractive centres.", "barriers": "Missed. The cross-sections' own had a value for only 11, which missed by 0.02 eV on average, or as much as their size. Of the 16 classical barriers on the curves, 8 were under 0.1 eV, and the rest were 0.12 to 2.3 eV. So a high barrier or a small cross-section here doesn't show that the real capture is slow."}, "known_error": "A random sample, of 69 levels of 25 defects, was repeated in HSE06 in a cell about twice as large, at one k-point. In gaps over 2 eV the levels moved by 0.3% of the gap on average, the relaxation energies by 1.5% of their mean and the barriers by 5% of theirs. In narrower gaps those were 1.3%, 7% and 27%, the last mostly in a few cases. Cross-sections typically moved under twofold, but at worst by over 10⁵ (in Ge). By the later, fuller set of those repeats, about one in nine distances between the minima, and one in seven Huang–Rhys factors, moved by 10% or more. Searching 26 crossings in all coordinates changed their barriers by about 20% of their mean, and lowered 5 by over 0.1 eV. In a small cell, VASP's HSE06 repeated 172 sums of the two relaxation energies to 0.3% of their mean in the wider gaps, and to 0.5% in the narrower. In one more it ended in another electronic state, and was 55% higher. A barrier that rests on an extended curve is rough. Searching 61 defects again, with three times the random moves, found a lower state at 7 of their 183 stable charges (4%).", "definitions": "Q is the mass-weighted distance along the straight line from the higher charge's minimum (x = 0) to the lower's (x = 1). A charge's relaxation energy is its energy at the other's structure above its own minimum. Its phonon energy is from the cell's curvature along Q about that minimum, and its Huang–Rhys factor counts the phonons in its relaxation. A barrier on the curves is the least classical energy at which the two states meet, with the carrier at its band's edge. Tunnelling or a crossing off the line can make a real activation energy far lower, and a repulsive centre's field adds to it. Marcus's is (released − λ)²/4λ, for the mean relaxation energy λ, where the two are within twofold. A capture is inverted if it releases more than the final charge's relaxation energy. Light's energies are vertical ones, between the level and that band's edge. They're given where they lie in the gap and both charges keep the carrier on the defect, and don't show that it glows. A width is at half height, for a Gaussian. It takes one vibration along the line for all those in the cell, and so is narrower than they would give wherever soft and stiff ones both take part. A cross-section is for direct capture by many phonons alone, into one final structure, and is the coefficient over √(3kT/m), with the density-of-states mass. It leaves out capture through excited or hydrogen-like states, other vibrations, Auger capture and light, so a real one can be far larger. The carrier is taken to be in its band, though many oxides trap holes by themselves. A host's atom between the sites, with an empty site beside it, has sometimes just swung aside by about 1 Å, with its bonds whole. A small v is a vacancy.", "band_gap_eV": {"HSE06": 3.14, "DD-r²SCAN": 3.5, "HISS": 3.68, "r²SCAN": 2.61}, "level_above_valence_band_eV": {"HSE06": 0.66, "DD-r²SCAN": 0.78, "HISS": 0.59, "r²SCAN": 0.55}, "distance_between_the_minima_u½Å": {"HSE06": 1.44, "DD-r²SCAN": 1.38, "HISS": 1.29, "r²SCAN": 1.41}, "longest_move_of_an_atom_Å": {"HSE06": 0.32, "DD-r²SCAN": 0.28, "HISS": 0.2, "r²SCAN": 0.32}, "part_of_each_relaxation_energy_from_ions_beyond_the_cell_eV": 0.09, "states": [{"charge": 2, "net_spin_μB": 0, "structure_in_HSE06": "One H lies between the sites, with 1 C at 1.09 Å. One V lies 0.97 Å from a 4-fold site of Si, with 4 C at 1.88 to 2.04 Å, 1 H at 1.94 Å and 3 Si at 2.52 Å. Those two atoms are 1.94 Å apart.", "relaxation_energy_eV": {"HSE06": 0.52, "DD-r²SCAN": 0.52, "HISS": 0.54, "r²SCAN": 0.47}, "phonon_energy_meV": {"HSE06": 46, "DD-r²SCAN": 47, "HISS": 50, "r²SCAN": 45}, "Huang_Rhys_factor": {"HSE06": 10.0, "DD-r²SCAN": 9.8, "HISS": 9.8, "r²SCAN": 9.2}}, {"charge": 1, "net_spin_μB": 1, "structure_in_HSE06": "One H lies between the sites, with 1 C at 1.09 Å. One V lies 0.82 Å from a 4-fold site of Si, with 1 H at 1.85 Å, 4 C at 1.89 to 2.19 Å and 3 Si at 2.56 to 2.62 Å. Those two atoms are 1.85 Å apart.", "relaxation_energy_eV": {"HSE06": 0.46, "DD-r²SCAN": 0.46, "HISS": 0.5, "r²SCAN": 0.41}, "phonon_energy_meV": {"HSE06": 39, "DD-r²SCAN": 40, "HISS": 45, "r²SCAN": 38}, "Huang_Rhys_factor": {"HSE06": 10.0, "DD-r²SCAN": 9.9, "HISS": 9.9, "r²SCAN": 9.2}}], "electron_capture": {"reaction": "V_Si–H_i(+2) + e⁻ → V_Si–H_i(+1)", "centre": "attractive", "energy_released_eV": {"HSE06": 2.48, "DD-r²SCAN": 2.73, "HISS": 3.09, "r²SCAN": 2.06}, "barrier_rests_on_an_extended_curve_in": "HSE06, DD-r²SCAN and HISS", "barrier_on_the_curves_eV": {"HSE06": "over 2.5", "DD-r²SCAN": "over 2.5", "HISS": "over 2.5", "r²SCAN": "not found, as too few points count"}, "Marcus's_barrier_eV": {"HSE06": 2.03, "DD-r²SCAN": "over 2.5", "HISS": "over 2.5", "r²SCAN": 1.48}, "emitted_light_eV": {"HSE06": 2.02, "DD-r²SCAN": 2.27, "HISS": 2.59, "r²SCAN": 1.65}, "its_width_at_0_K_eV": {"HSE06": 0.35, "DD-r²SCAN": 0.36, "HISS": 0.4, "r²SCAN": 0.33}, "absorbed_light_that_frees_the_carrier_eV": {"HSE06": 3.0, "DD-r²SCAN": 3.24, "HISS": 3.63, "r²SCAN": 2.53}, "doubts_on_the_cross_section": "In HSE06 the capture releases over three times its relaxation energy, where one vibration gives far too little, and other routes usually take over. An attractive centre often captures much faster through its hydrogen-like states.", "direct_multiphonon_cross_section_at_300_K_cm²": {"HSE06": "under 1e-24", "DD-r²SCAN": "under 1e-24", "HISS": "under 1e-24"}, "in_HSE06": {"coupling_eV_per_u½Å": 0.048, "coupling_taken_at": "V_Si–H_i(+1)", "Sommerfeld_factor_at_300_K": 19.0}}, "hole_capture": {"reaction": "V_Si–H_i(+1) + h⁺ → V_Si–H_i(+2)", "centre": "repulsive", "energy_released_eV": {"HSE06": 0.66, "DD-r²SCAN": 0.78, "HISS": 0.59, "r²SCAN": 0.55}, "barrier_on_the_curves_eV": {"HSE06": 0.01, "DD-r²SCAN": 0.03, "HISS": 0.0, "r²SCAN": 0.0}, "Marcus's_barrier_eV": {"HSE06": 0.01, "DD-r²SCAN": 0.04, "HISS": 0.0, "r²SCAN": 0.01}, "emitted_light_eV": {"HSE06": 0.14, "DD-r²SCAN": 0.26, "HISS": 0.05, "r²SCAN": 0.08}, "absorbed_light_that_frees_the_carrier_eV": {"HSE06": 1.12, "DD-r²SCAN": 1.23, "HISS": 1.1, "r²SCAN": 0.96}, "no_cross_section": "No usable electron–phonon coupling was obtained."}, "agreement_between_methods": {"the_level_lies": {"in the gap's lower half": "HSE06, DD-r²SCAN, HISS and r²SCAN"}, "the_lower_barrier_on_the_curves_is": {"the hole's": "HSE06, DD-r²SCAN and HISS"}, "the_electron's_capture_is": {"inverted": "HSE06, DD-r²SCAN, HISS and r²SCAN"}, "the_hole's_capture_is": {"inverted": "HSE06, DD-r²SCAN, HISS and r²SCAN"}, "range_of_λ_among_the_hybrids_as_percent_of_its_mean": 7}, "atoms_in_HSE06": {"orbital_that_takes_the_carrier": "By Löwdin's projections at x = 0.5 and one k-point, which can make like atoms differ, it has 72% on V1 (mostly d) and 6% on C4 (mostly p), and 1% on the half of the atoms that is furthest from the defect.", "bonds_and_near_distances_that_change_most_Å_from_+2_to_+1": ["C1–V1 3.027 → 2.857", "C5–V1 2.041 → 2.194", "Si4–V1 2.516 → 2.624", "C4–V1 1.879 → 1.977", "H1–V1 1.940 → 1.851", "Si4–C4 1.918 → 1.857"], "columns": "atom | place at x = 0, in Å from the defect's middle | move to x = 1, in Å | moments at x = 0 and 1, in μB | Bader charges likewise", "nearest_atoms": ["H1 | 0.00 0.00 0.97 | 0.28 0.16 0.01 | 0.00 0.01 | -0.11 -0.12", "V1 | 0.00 0.00 -0.97 | -0.07 -0.03 0.15 | 0.00 0.89 | 1.64 1.60", "C1 | 0.00 0.00 2.06 | 0.02 0.01 -0.03 | 0.00 0.00 | -2.07 -2.06", "C2 | -1.61 0.93 -0.68 | -0.07 0.04 -0.01 | 0.00 -0.02 | -2.36 -2.49", "C3 | 0.00 -1.85 -0.68 | 0.00 -0.07 -0.01 | 0.00 -0.01 | -2.36 -2.51", "C4 | 1.60 0.93 -0.68 | 0.04 0.02 -0.02 | 0.00 0.03 | -2.36 -2.56", "C5 | 0.00 0.00 -3.01 | 0.00 0.00 -0.01 | 0.00 0.02 | -2.60 -2.71", "Si1 | 1.56 -0.90 2.56 | 0.01 0.00 0.00 | 0.00 0.00 | 2.87 2.87", "Si2 | 0.00 1.80 2.56 | 0.00 0.01 0.01 | 0.00 0.00 | 2.87 2.87", "Si3 | -1.56 -0.90 2.55 | 0.01 0.00 -0.04 | 0.00 0.00 | 2.87 2.87", "Si4 | 1.66 0.96 -2.59 | -0.02 -0.01 0.04 | 0.00 0.03 | 2.82 2.85"]}, "curves_in_HSE06": {"columns": "x | Q in u½Å | the cell's energy in eV above its own minimum, of V_Si–H_i(+2) | of V_Si–H_i(+1). Brackets mark a point that the curve leaves out, as one charge's electrons are changing their state there or before it, and a dash one that wasn't obtained.", "points": ["-1.85 | -2.66 | 2.611 | –", "-1.41 | -2.02 | 1.419 | –", "-0.97 | -1.40 | 0.631 | –", "-0.54 | -0.77 | 0.174 | (0.867)", "0.00 | 0.00 | 0.000 | 0.369", "0.25 | 0.36 | 0.031 | 0.208", "0.50 | 0.72 | 0.119 | 0.093", "0.75 | 1.08 | 0.254 | 0.023", "1.00 | 1.44 | 0.432 | 0.000", "1.61 | 2.32 | 1.049 | 0.153", "2.20 | 3.16 | 1.901 | 0.624", "2.76 | 3.97 | 2.981 | 1.409", "3.35 | 4.82 | 4.389 | 2.589"]}, "host_crystal": {"primitive_cell_Å": ["3.0779 0.0000 0.0000", "-1.5390 2.6655 0.0000", "0.0000 0.0000 10.0772"], "supercell_matrix": [[0, 4, 0], [2, -1, -1], [-5, -2, 0]], "nearest_image_Å": 12.3, "means_over_directions_in_r²SCAN": {"optical_permittivity": 6.64, "static_permittivity": 10.0, "mean_longitudinal_optical_phonon_meV": 121}, "masses_of_one_band_and_valley_in_HSE06": {"electron": {"density_of_states": 0.35, "harmonic_mean": 0.34}, "hole": {"density_of_states": 1.6, "harmonic_mean": 0.68}}}, "run_times": ["HSE06 relaxation and search for lower electronic states in our DFT code, 3 runs (161 atoms): 30 to 53 s each on one H100.", "HSE06 in our DFT code: both charges' relaxations, the points of both curves, and the searches for lower electronic states (161 atoms): 288 s on one H100.", "HSE06 relaxation of the perfect supercell, and band edges in the primitive cell, in our DFT code (160 atoms): 14 s on one H200.", "HSE06 electron–phonon couplings with the band edges in our DFT code (161 atoms): 135 s on one H100.", "DD-r²SCAN in our DFT code: both charges' relaxations, the points of both curves, and the searches for lower electronic states (161 atoms): 339 s on one H100.", "DD-r²SCAN relaxation of the perfect supercell, and band edges in the primitive cell, in our DFT code (160 atoms): 15 s on one H200.", "HISS in our DFT code: both charges' relaxations, the points of both curves, and the searches for lower electronic states (161 atoms): 325 s on one H100.", "HISS relaxation of the perfect supercell, and band edges in the primitive cell, in our DFT code (160 atoms): 38 s on one H200.", "r²SCAN in our DFT code: both charges' relaxations, the points of both curves, and the searches for lower electronic states (161 atoms): 1,799 s on 32 vCPUs (AMD EPYC 9755).", "r²SCAN relaxation of the perfect supercell, and band edges in the primitive cell, in our DFT code (160 atoms): 17 s on 32 vCPUs (AMD EPYC)."]}